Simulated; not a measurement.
{"formula": "SbO2", "space_group": "Pnna", "property": "orbital make-up of the electronic states", "method": {"name": "r²SCAN, with Löwdin's projections of the states", "program": "our DFT code", "known_error": "In our tests on 61 crystals, our DFT code and VASP agreed within 0.05 eV on a centre and 1 point on a share nine times in ten, but another choice of orbitals often changes a share by 10 to 60% of itself, and typically moves a centre by 0.1 eV, or by 0.3 for an early metal's d and 0.7 for a metal's p."}, "notes": ["Our DFT code projects the states on free atoms' orbitals, made orthogonal by Löwdin's method, and our own script averages over energy, so counts and shares are approximate.", "A shell's centre is the mean energy of the middle 80% of its filled states, over all its element's atoms, and its marks are the means around their 10% and 90% points. Its count includes its share of the bonds, so a formally empty shell has one too.", "What a shell has below the lowest energy that is counted, as in the 2s bands of N, O and F, is left out, so its count can be short.", "Energies are from the valence-band top, and states are counted down to −12 eV, or −17 for Sb 5s. A shell may have gaps between its marks, so its centre is a mean and needn't be a level. Weight in a distant band can pull a mark far out, and the centre too.", "The shares of the highest filled and the lowest empty state are means over any states that are degenerate with them. Those within 0.3 eV can differ, since a flatter band nearby can outweigh that state.", "The rest of the states lies in shells that aren't named, such as most elements' outer s, or in no orbital, as between the atoms.", "These states are calculated without spin–orbit coupling, which would split Sb 5p.", "The remaining notes are on the crystal's structure and ground state.", "The gap in r²SCAN is typically 20 to 30% too narrow, by our tests."], "caution": "The crystal's structure or ground state is in some doubt; see the notes after the results.", "values": {"filled_shells": {"Sb 5s": {"electrons_per_atom": 1.1, "centre_eV": -6.79, "lower_mark_eV": -9.9, "upper_mark_eV": -0.4}, "Sb 5p": {"electrons_per_atom": 1.2, "centre_eV": -4.56, "lower_mark_eV": -7.0, "upper_mark_eV": -1.3}, "O 2p": {"electrons_per_atom": 5.1, "centre_eV": -3.16, "lower_mark_eV": -7.1, "upper_mark_eV": -1.1}}, "shares_within_0.3_eV_of_the_valence_band_top_percent": {"O 2p": 57, "Sb 5s": 25, "Sb 5p": 15, "the rest": 3}, "shares_within_0.3_eV_of_the_conduction_band_bottom_percent": {"Sb 5s": 34, "O 2p": 26, "Sb 5p": 22, "the rest": 18}, "shares_of_the_highest_filled_state_percent": {"O 2p": 51, "Sb 5s": 30, "Sb 5p": 16, "the rest": 3}, "shares_of_the_lowest_empty_state_percent": {"Sb 5s": 32, "Sb 5p": 25, "O 2p": 23, "the rest": 20}}, "structure": {"cell": {"a": 5.505, "b": 11.863, "c": 4.84}, "sites": [["Sb", "4c", 0.25, 0, 0.2117], ["Sb", "4d", 0.6162, 0.25, 0.25], ["O", "8e", 0.0803, 0.0952, 0.9197], ["O", "8e", 0.139, 0.6906, 0.0029]], "relaxed_in": "r²SCAN", "starting_structure": "a calculated one from the Materials Project"}, "ground_state": {"method": "r²SCAN", "program": "our DFT code", "energy_above_hull_meV_per_atom": 5, "magnetic_order": "none"}, "notes_on_the_results": {"notes": ["The remaining notes are on the crystal's structure and ground state.", "The crystal lies 5 meV per atom above another structure of this formula, a measured one (COD 9005378) in space group C2/c."]}, "run_times": {"this_property": ["Our DFT code, r²SCAN single point with density of states (24 atoms, 75 k-points, 600-point k-mesh for the density of states): 37 s on 16 vCPUs (AMD EPYC)."]}}